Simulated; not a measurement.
{"formula": "ZrRuGa", "space_group": "P-62m", "property": "Mössbauer parameters", "of": {"nucleus": "99Ru"}, "method": {"name": "r²SCAN", "program": "dft", "known_error": "In our tests its isomer shifts missed 11 measured ones by 0.06 mm/s on average, of a range of 1.9."}, "notes": ["The parameters are for atoms at rest. Velocities are for the γ ray of 89.4 keV. The coupling is eQVzz, for the excited level's tabulated quadrupole moment Q of +231 mb (Stone, IAEA, INDC(NDS)-0833, 2021).", "The isomer shift is against Ru metal, from the density at the nucleus by a straight line that is fitted to the measured shifts of 11 sites. Four of those are complex ions, which we calculated in salts of our own choice. We haven't compared this nucleus's calculated couplings with measured ones."], "caution": "The crystal's structure or ground state is in some doubt; see the notes after the results.", "structure": {"cell": {"a": 7.073, "c": 3.419}, "sites": [["Zr", "3f", 0.4036, 0, 0], ["Ru", "3g", 0.7427, 0, 0.5], ["Ga", "1a", 0, 0, 0], ["Ga", "2d", "1/3", "2/3", 0.5]], "relaxed_in": "r²SCAN", "starting_structure": "a guess, made by putting other elements into another crystal's structure, and relaxing or resizing it with learned potentials"}, "values": {"sites": {"Ru": {"isomer_shift_mm_per_s": -0.29, "quadrupole_coupling_mm_per_s": 0.62, "Vzz_1e21_V_per_m2": 8.05, "asymmetry": 0.0, "Vzz_axis": "along c"}}}, "ground_state": {"method": "r²SCAN", "program": "dft", "energy_above_hull_meV_per_atom": 0, "magnetic_order": "none"}, "notes_on_the_results": {"notes": ["By Löwdin's projections, Ru's d orbitals hold 7.37 electrons, and dxy + dx²−y² − (dxz + dyz)/2 − dz² is +0.04, with z along the axis of Vzz. These counts move charge from anions to cations, so they compare only between sites with like neighbours, and to about 0.03 electron. A positive imbalance makes Vzz more positive, but uneven p orbitals, which aren't counted, often outweigh it.", "The remaining notes are on the crystal's structure and ground state.", "Learned potentials relaxed some other structures of this formula and put them higher, and DFT didn't calculate them, so one may still be lower."]}, "run_times": {"this_property": ["r²SCAN single point with electric field gradients (9 atoms, 3,456 k-points): 22 s on 16 vCPUs (AMD EPYC).", "r²SCAN single point with electric field gradients (9 atoms, 1,539 k-points): 38 s on 4 vCPUs (AMD EPYC).", "r²SCAN single point (9 atoms, 735 k-points): 28 s on 4 vCPUs (AMD EPYC).", "Together these used 10 vCPU-minutes."]}}